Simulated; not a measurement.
{"formula": "Ga3Al2", "space_group": "P-1", "property": "plasma frequency and Fermi velocity", "method": {"name": "r²SCAN", "program": "The DFT code and BoltzTraP2 26.3.1", "known_error": "In our tests on 28 metals, its plasma frequencies missed the measured ones by 13% in the median and were mostly too high, most of all in the magnets Fe and FeSn, at 1.7 and 2.6 times the measured."}, "notes": ["BoltzTraP2 interpolated the bands from 13840 irreducible k-points. The sums over the Fermi surface are at 300 K, without spin–orbit coupling. The plasma frequency is Drude's, unscreened. All electrons are taken to have one mean free path λ, which isn't calculated. Correlations that make electrons heavier are left out."], "caution": "Some of these results are doubtful; see the notes after them.", "structure": {"cell": {"a": 5.004, "b": 5.452, "c": 7.211, "alpha": 83.07, "beta": 74.31, "gamma": 63.69}, "sites": [["Ga", "2i", 0.0098, 0.2345, 0.0422], ["Ga", "2i", 0.2459, 0.7668, 0.5405], ["Ga", "2i", 0.4055, 0.1872, 0.2503], ["Al", "2i", 0.1332, 0.3071, 0.6469], ["Al", "2i", 0.441, 0.6936, 0.1454]], "relaxed_in": "r²SCAN", "starting_structure": "a calculated one from the Alexandria database"}, "values": {"plasma_frequency_eV": 9.92, "rms_fermi_velocity_1e5_m_per_s": 13.3, "resistivity_times_mean_free_path_1e-16_ohm_m2": 6.97, "lowest_plasma_frequency_eV": 9.08, "highest_plasma_frequency_eV": 10.69, "resistivity_times_mean_free_path_along_best_axis_1e-16_ohm_m2": 6.2, "resistivity_times_mean_free_path_along_worst_axis_1e-16_ohm_m2": 7.96}, "ground_state": {"method": "r²SCAN", "program": "dft", "energy_above_hull_meV_per_atom": 114, "magnetic_order": "none"}, "notes_on_the_results": {"notes": ["The plasma frequency is 10.69 eV at 10° from a, 9.92 at 2° from the normal to the ac plane and 9.08 at 10° from the normal to the ab plane, with a root mean square of 9.92. On their own k-mesh, these sums have 0.36 states per eV and atom at the Fermi level.", "The resistivity times λ is 6.20 × 10⁻¹⁶ Ω m² at 10° from a, 6.97 at 3° from the normal to the ac plane and 7.96 at 10° from the normal to the ab plane, with a harmonic mean of 6.97.", "These figures aren't quite converged: between the two densest k-meshes that were used, the lowest, the middle and the highest plasma frequency differ by 0.29, 0.34 and 0.35 eV, and their root mean square by 3%.", "The remaining notes are on the crystal's structure and ground state.", "The crystal's relaxation began in space group P1 with 10 atoms in the primitive cell, and ended within 0.03 Å of the higher symmetry of space group P-1.", "Started from a learned potential's guess instead, DFT relaxes the crystal into another form, with space group P-1 and 16.81 Å³ per atom, which is 5 meV per atom lower."]}, "run_times": {"this_property": ["r²SCAN single point with band energies, 17 runs (10 atoms, 280 k-points): from 15 s (bands at 217 k-points) to 57 s (bands at 1,977 k-points) on 16 vCPUs (AMD EPYC), summing to 11 min.", "BoltzTraP2, band interpolation and Boltzmann transport, 3 runs (10 atoms, 10 bands): from 14 s (626 irreducible k-points) to 25 s (1,684 irreducible k-points) on 4 vCPUs (AMD EPYC), summing to 57 s.", "BoltzTraP2, band interpolation and Boltzmann transport, 2 runs (10 atoms, 10 bands): 62 s (4,682 irreducible k-points) and 14 min (13,840 irreducible k-points) on 32 vCPUs (AMD EPYC).", "Together these used 11 vCPU-hours."]}}